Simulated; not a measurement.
{"formula": "DyMnB4", "space_group": "Pbam", "property": "magnetic moments under pressure", "method": {"name": "r²SCAN, from cells of slightly less and more volume with the shape and atoms relaxed, at 0 K", "program": "our DFT code", "known_error": "In our tests of r²SCAN on three strongly magnetic metals, the net moment's fall with pressure was within 12% of the measured one in two of them, but three times too small in YFe₂, and in 29 crystals whose d ln m/d ln V was 1 or more, another meta-GGA found no magnetic order in half, and typically differed by a factor of two in the rest; none of those tests used our PAW files with 4f in the core."}, "notes": ["The remaining notes are on the crystal's structure and ground state.", "Dy is calculated as trivalent, with its 4f electrons held in the core, so their moment and levels are left out. Its PAW file is pslibrary's, regenerated with an added f projector that was set by agreement with VASP.", "r²SCAN can give a metal moments that are too large, or that the real one lacks, and can choose the wrong order."], "values": {"log_moment_slope_with_log_volume": 2.51, "hydrostatic_bulk_modulus_GPa": 189}, "structure": {"cell": {"a": 5.936, "b": 11.504, "c": 3.4}, "sites": [["Dy", "4g", 0.127, 0.1507, 0], ["Mn", "4g", 0.1328, 0.4138, 0], ["B", "4h", 0.0236, 0.691, 0.5], ["B", "4h", 0.1123, 0.5466, 0.5], ["B", "4h", 0.1373, 0.9677, 0.5], ["B", "4h", 0.2157, 0.8149, 0.5]], "relaxed_in": "r²SCAN", "starting_structure": "a calculated one from the Materials Project"}, "ground_state": {"method": "r²SCAN", "program": "our DFT code", "energy_above_hull_meV_per_atom": 0, "magnetic_order_without_4f_moments": "antiferromagnetic"}, "notes_on_the_results": {"notes": ["With 2% less and more volume (steps of 0.02 in ln V), and the shape and atoms relaxed, in the same magnetic order, the pressure changes by +3.95 and −3.61 GPa, which is a bulk modulus of 189 GPa. Each 1% of volume changes a by 0.28%, b by 0.29% and c by 0.43%.", "The integral of the spin density's size, which is 0.46 μB per atom, changes by −5.10% when squeezed and by +4.95% when stretched, so d ln m/d ln V is 2.51."]}, "run_times": {"this_property": ["Our DFT code, r²SCAN relaxation in a fixed cell, 7 runs (48 atoms, 216 k-points, spin-polarised): from 88 s (2 steps) to 2.4 min (4 steps) on 16 vCPUs (AMD EPYC), summing to 13 min."]}}